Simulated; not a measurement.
{"formula": "MgSiO3", "space_group": "Pnma", "property": "point defect", "of": {"defect": "interstitial Si"}, "method": {"name": "HSE06 supercell at one k-point, with the atoms held where r²SCAN left them after a search in PBEsol, and corrected for its size", "program": "VASP 6.6.1, with our DFT code for the band gap and the permittivities, and pydefect 0.10.1 for the correction"}, "notes": ["Charges from +4 to 0 were calculated, in a supercell of 80 atoms whose images lie 9.5 Å apart. There, at one mean-value k-point, away from Γ, VASP relaxed 19 defect structures with PBEsol, and then, with r²SCAN, the best at each charge that the defect held. A relaxation stops, often at its first step in the second functional, once it is predicted to gain under 4 meV more in the first or 8 meV in the second, and that gain is counted. One that runs out of steps may have up to 50 meV left. The size correction (after Kumagai and Oba) uses a static permittivity of 13 to 24 by axis.", "Only its likeliest places were calculated, so a lower one may have been missed. Only the nearest neighbours are listed, so longer bonds may be left out.", "The remaining notes are on the crystal's structure and ground state.", "The measured crystal that matches it was made under high pressure, and may be only metastable at normal pressure.", "A real form can lie above another if it is made at high pressure or temperature. DFT can also misrank two forms, as r²SCAN puts rutile above anatase, and hcp Co above bcc.", "The gap in r²SCAN is typically 20 to 30% too narrow, by our tests."], "caution": "Some of these results are doubtful; see the notes after them.", "values": {"host_band_gap_eV": 7.93, "stable_charges": [4, 2, 0], "further_charges_may_be_stable": true, "transition_levels": [{"charges": "+4/+2", "above_valence_band_eV": 3.21, "below_conduction_band_eV": 4.73}, {"charges": "+2/0", "above_valence_band_eV": 6.01, "below_conduction_band_eV": 1.92}]}, "structure": {"cell": {"a": 4.933, "b": 6.899, "c": 4.774}, "sites": [["Mg", "4c", 0.0576, 0.25, 0.4849], ["Si", "4a", 0, 0, 0], ["O", "4c", 0.466, 0.25, 0.6034], ["O", "8d", 0.2015, 0.5534, 0.6965]], "relaxed_in": "r²SCAN", "starting_structure": "a measured one from the Crystallography Open Database"}, "ground_state": {"method": "r²SCAN", "program": "our DFT code", "energy_above_hull_meV_per_atom": 201, "magnetic_order": "none"}, "notes_on_the_results": {"notes": ["VASP then ran HSE06 on five of the defect's structures and on the perfect cell, with the atoms held. Those are the states that were stable in r²SCAN or might become so, and the hybrid hasn't tested any other charge. The valence-band top is the perfect cell's highest level, moved by r²SCAN's step from its k-point to the true top, and the gap of 7.9 eV is HSE06's by our DFT code.", "As the Fermi level rises through the gap, the defect's charge goes from +4 to +2, then 0. (+4/+2) lies 3.21 eV above the valence-band top and 4.73 eV below the conduction-band bottom. It takes more than one electron at once (negative U), and there the charge +3 lies 0.24 eV higher. (+2/0) lies 6.01 eV above the valence-band top and 1.92 eV below the conduction-band bottom. It takes more than one electron at once (negative U), and there the charge +1 lies 0.42 eV higher. No negative state was found to be stable in the gap.", "Counting from the valence-band top, the study from r²SCAN's energies, in the same gap, has (+4/+2) at 3.25 eV; (+2/0) at 6.16 eV.", "At a charge of +2, it has 4 O at 1.64 to 1.92 Å, and one Si atom has moved 0.8 Å away from it. At a charge of 0, it has 3 O at 1.73 to 1.89 Å and 1 Si at 2.06 Å, and one Si atom has moved 0.7 Å away from it. At a charge of +4, it has 5 O at 1.61 to 1.80 Å.", "At a charge of +1, HSE06 leaves a force of 0.8 eV/Å, net of any in the perfect cell, on an atom of a localised state that misses being stable by 0.42 eV, so that state might gain up to some tenths of an eV by relaxing.", "No run was made at a negative charge, since the search stops where PBEsol shows no level of the defect's own for more electrons, so such a state isn't ruled out.", "HSE06 often makes so wide a gap too narrow, by a few tenths of an eV or, in the widest, by over 2 eV, so levels may lie further from one edge or both than is given, and one just inside the true gap may be missed.", "The remaining notes are on the crystal's structure and ground state.", "The crystal lies 201 meV per atom above another structure of this formula, a measured one (COD 1548551) in space group P2_1/c."], "on_the_method": {"known_error": "This sort of defect wasn't checked systematically, but donors' levels deeper than 0.1 eV were 0.3 eV from measured ones on average, and anion vacancies' 0.5 eV."}}, "run_times": {"this_property": ["Our DFT code, r²SCAN single point (20 atoms, 72 k-points): 11 s on 4 vCPUs (Intel Xeon).", "Our DFT code, HSE06 single point with band energies (20 atoms, 32 k-points, bands at 1 k-point): 34 s on 16 vCPUs (Intel Xeon).", "Our DFT code, r²SCAN single point with band energies (20 atoms, 108 k-points, bands at 4 k-points): 12 s on 4 vCPUs (Intel Xeon).", "Our DFT code, r²SCAN DFPT Γ-point phonons, permittivity and Born charges with their ground state (20 atoms, 72 k-points, further k-points of its own for the field's response): 28 s on 16 vCPUs (AMD EPYC).", "pydefect, finite-size charge corrections, 22 runs: 2 to 3 s each on 4 vCPUs, summing to 47 s.", "Its runs, timed or not, include those on the perfect crystal, and the semilocal search for the defect's structures."]}}